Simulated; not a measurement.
{"fragment": "CH3CH(CH3)OH", "formula": "C3H8O", "covered_by": "CO*, 12 in the cell, or 10.7 a nm²", "face": "Mo(110)", "about": "Part of a network of reactions for the thermal atomic layer deposition of Mo on itself. The slab was cut from the crystal at rev-vdW-DF2's lattice (a = 3.149 Å), and is 6.7 Å thick, with its lowest 50% of atoms held. In rev-vdW-DF2's tests of this slab with Cl, CO and an adatom, a finer k-mesh than the energies' moved an energy of adsorption by up to 0.03 eV (1.5%), a wider cell (where the site was the same) by 0.02 eV (0.8%), and more held layers by 0.02 eV (0.9%), where the percentages are of those energies' mean size. ", "method": "Plane-wave PAW DFT in our DFT code. rev-vdW-DF2 made the structures and vibrations, from starts that learned potentials proposed, and r²SCAN+rVV10, optB88-vdW and RPBE are single points on those structures. optB88-vdW is close kin to rev-vdW-DF2, so their agreement shows little. RPBE has no dispersion, so it binds large fragments too weakly, to the slab and to each other. A star marks what is adsorbed. Energies are electronic, with no zero-point energy unless they say so. PET-MAD ran with D3 dispersion. The slab is Mo64, with its lowest 32 atoms held, in a cell of 1.12 nm² by 27.5 Å, with a dipole correction. Its k-mesh is 2×2 shifted for structures and 3×3 for energies, which are extrapolated from a Gaussian smearing of 0.2 eV. Each energy had a search for lower electronic states. rev-vdW-DF2's also tested for a magnet, and the other methods have spin only where it found one. In a bond or a structure the slab's atoms are marked (s) and the layer's (l), and z is from the slab's highest atom under the layer alone. Atoms count as bonded within 1.22 times the sum of their covalent radii plus 0.1 Å, and hollows of different stacking aren't told apart. Wavenumbers are with the slab held still, so by the reduced mass the stretch of a bond to one of its atoms is too low, by up to about half where that atom is much the lighter. The layer is held still too, so the stretch of a heavy atom's bond to one of its light atoms can be several times too low. The layer's copies are spectators, and whatever the equation names is added to them. Every structure has that same count, which stay whole on the slab but are arranged anew, and its energy is taken against the layer alone, as its own search arranged it, which needn't be the lowest way. What is added can squeeze the spectators into the rest of a small cell, which can cost more than on a wide face at this coverage. Only a metal atom that is added, bare or in a complex, may bond to spectators, and not if one of its ligands is their like. Any other bond to one counts as another species, and so as another step. Whether such a layer would form, or last at a process's temperature, isn't tested here.", "the_layer_alone_in_rev-vdW-DF2": {"copies_by_their_bonds": {"C to 1 Mo": 8, "C to 3 Mo": 4}}, "known_errors": ["Against 9 binding energies of H, O and small molecules on Ru, Rh and Ir, derived from measurements, the mean absolute error was 0.33 eV (29% of the mean size) in rev-vdW-DF2, 0.49 (43%) in r²SCAN+rVV10, 0.33 (29%) in optB88-vdW and 0.29 (25%) in RPBE. In rev-vdW-DF2, all of them were too strong. RPBE's error is mostly that of NH₃ and two alkanes, which it binds too weakly or not at all. In rev-vdW-DF2, 7 differences between them of over 0.2 eV (0.61 on average) were 25% off, and 100% had the right sign. So rev-vdW-DF2 missed our pass mark (0.2 eV and 25%, with differences under 50% off and 85% right in sign). Trends between faces are barely tested. No measured case had a halogen, a precursor or a large ligand, or was on Mo or a compound.", "That check is of clean faces. Among spectators only two values were checked, water's binding among O on Ru and CO's barrier to burning among O on Rh (with 0.44 of a layer, against the measured 0.5), and the mean absolute error was 0.18 eV (20% of the mean size) in rev-vdW-DF2, 0.33 (37%) in r²SCAN+rVV10, 0.18 (21%) in optB88-vdW and 0.27 (30%) in RPBE. These are too few for a pass.", "A lower arrangement may exist. A fragment that is no step's reactant has seldom had such a start.", "Of 161 random states and tops on covered faces, a search twice as long from another seed found one lower by over 0.1 eV for 29 (18%), by 1.12 eV at most, and only a higher one for 25. It found one for 1 of the 2 that had none.", "In 14 random cases with no spin in the narrower cells, VASP's r²SCAN+rVV10 gave the saddles' heights over their two ends within 0.008 eV of this program's on average (1.0% of their mean size), and 0.04 eV at worst."], "search": "The learned potential PET-MAD relaxed 72 starts, and then 32 changes to the lowest. Another learned potential relaxed the lowest again. DFT relaxed 5 of the proposed structures.", "reaction": "CH3CH(CH3)OH(g) → CH3CH(CH3)OH*", "its_energy_eV": {"covered": {"rev-vdW-DF2": -0.25, "r²SCAN+rVV10": -0.26, "optB88-vdW": -0.36, "RPBE": 0.12, "range": "0.48 eV, 194% of their mean size (0.11 eV without RPBE)", "signs": "differ, but only by RPBE's"}, "clean": {"rev-vdW-DF2": -1.03, "r²SCAN+rVV10": -1.19, "optB88-vdW": -1.08, "RPBE": -0.13}}, "rise_from_the_clean_face_eV": {"rev-vdW-DF2": 0.78, "r²SCAN+rVV10": 0.93, "optB88-vdW": 0.72, "RPBE": 0.25, "range": "0.68 eV, 101% of their mean size (0.21 eV without RPBE)", "signs": "agree"}, "in_rev-vdW-DF2": {"bonded": "it lies clear of the slab", "bonded_on_the_clean_face": "O to 2 Mo", "bonds_to_the_slab_Å": "none, and the nearest contact is 4.54 Å", "own_bonds_Å": {"C1–C5": 1.52, "C5–C7": 1.53, "C5–O11": 1.44}, "bader_charge_e": 0.11, "bader_charges_e": {"C1": 0.04, "C5": 0.5, "C7": 0.02, "O11": -1.01}, "work_function_eV": {"the_layer_alone": 6.63, "with_it": 6.58}, "wavenumbers_cm-1": "29 30 38 58 72 83 220 266 279 358 405 468 802 903 917 926 1055 1100 1142 1231 1297 1340 1346 1373 1428 1433 1441 1455 2882 2940 2952 3004 3017 3023 3029 3659", "to_the_nearest_spectators_Å": ["H6–O(l) 2.60", "H12–O(l) 2.69", "H6–O(l) 2.73"], "structure_Å": "C1 0.00 0.00 5.96; H2 0.98 -0.29 5.55; H3 0.07 0.01 7.06; H4 -0.24 1.02 5.62; C5 -1.07 -0.97 5.51; H6 -1.14 -0.95 4.40; C7 -0.79 -2.41 5.94; H8 -0.71 -2.47 7.04; H9 0.15 -2.77 5.49; H10 -1.60 -3.09 5.61; O11 -2.32 -0.50 6.05; H12 -3.03 -1.08 5.73; O(l) 0.76 -0.48 2.70; O(l) -3.68 -1.26 3.13; O(l) -1.08 -3.08 2.70"}, "notes": ["CH3CH(CH3)OH* is bound differently on the clean face (O to 2 Mo), so the two faces' values are of unlike states."], "run_times": ["a search for a fragment's layers with the learned potential PET-MAD (104 atoms): 2,762 s on 16 vCPUs (AMD EPYC).", "anneals by molecular dynamics, and relaxations with a learned potential, and not DFT (88 atoms): 91 s on one shared H100.", "relaxations with a learned potential, and not DFT, 2 runs (88 to 100 atoms): 1 to 2 s each on one shared H100.", "rev-vdW-DF2 relaxation of a slab in our DFT code, 9 runs (88 to 100 atoms): 81 to 355 s each on 16 vCPUs (AMD EPYC).", "rev-vdW-DF2 single point on a slab in our DFT code, with a search for lower electronic states, 4 runs (88 to 100 atoms): 29 to 1,822 s each on 16 vCPUs (AMD EPYC, Intel Xeon).", "a search for a fragment's poses with the learned potential PET-MAD (76 atoms): 435 s on 16 vCPUs (AMD EPYC).", "a search for a fragment's poses among spectators with the learned potential PET-MAD (100 atoms): 382 s on 16 vCPUs (AMD EPYC).", "r²SCAN+rVV10 single point on a slab in our DFT code, with a search for lower electronic states, 2 runs (88 to 100 atoms): 245 to 396 s each on 16 vCPUs (Intel Xeon).", "optB88-vdW single point on a slab in our DFT code, with a search for lower electronic states, 2 runs (88 to 100 atoms): 73 to 154 s each on 16 vCPUs (AMD EPYC, Intel Xeon).", "RPBE single point on a slab in our DFT code, with a search for lower electronic states, 2 runs (88 to 100 atoms): 43 to 56 s each on 16 vCPUs (AMD EPYC).", "rev-vdW-DF2 force constants of an adsorbate by finite differences in our DFT code, 2 runs (100 atoms): 1,017 to 1,896 s each on 16 vCPUs (Intel Xeon)."]}